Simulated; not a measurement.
{"material": "amorphous Ge₁₉Te₄₇Se₃₄", "nominal_atomic_percent": {"Ge": 19.0, "Se": 34.0, "Te": 47.0}, "how_its_cells_were_made": "A learned potential (a NEP) cooled 6 melts of about 100 atoms (starting temperature 1200 K) at 0.7 K/ps, under 0.3 GPa, and another, PET-MAD, annealed them. VASP, in r²SCAN+rVV10 without spin, then relaxed each glass's atoms and volume at 0 K. The melts were cooled under a load, which was chosen to bring six trial glasses near their measured densities. So fast a quench leaves more disorder than a real glass has, and the composition may really crystallise or unmix.", "cell": "Number 5 of 6. One cell's values scatter about the glass's.", "atoms_in_the_cell": {"Ge": 19, "Se": 34, "Te": 47}, "structure": {"method": "A learned potential's quench, last relaxed in r²SCAN+rVV10 by our DFT code.", "cubic_cell_side_angstrom": 14.804, "positions_angstrom": {"Ge": [[3.62, 0.73, 2.49], [10.47, 5.89, 8.1], [6.57, 6.89, 7.65], [7.62, 1.45, 12.45], [13.23, 11.22, 3.23], [3.85, 4.81, 7.13], [8.32, 3.08, 9.1], [4.17, 9.62, 10.39], [8.68, 0.41, 0.35], [4.45, 2.75, 13.83], [2.78, 6.19, 9.72], [3.33, 4.08, 3.8], [0.74, 7.19, 13.6], [10.12, 12.6, 7.89], [3.17, 5.19, 0.31], [0.43, 8.95, 10.65], [13.45, 11.7, 6.88], [8.89, 6.42, 11.2], [12.86, 11.85, 10.41]], "Se": [[8.94, 7.43, 7.25], [2.86, 7.53, 0.19], [13.8, 12.84, 12.33], [9.97, 3.64, 7.41], [14.02, 13.09, 8.73], [3.67, 0.61, 0.11], [2.54, 4.05, 13.1], [5.4, 1.97, 11.75], [2.21, 3.66, 5.84], [8.07, 2.6, 14.48], [13.1, 9.55, 9.81], [3.38, 3.93, 9.31], [7.44, 14.2, 2.17], [9.37, 1.83, 10.85], [5.96, 10.06, 8.89], [8.51, 5.89, 13.47], [12.28, 7.08, 7.14], [11.24, 10.79, 6.81], [1.9, 3.97, 1.93], [13.63, 13.04, 4.84], [4.07, 6.34, 4.09], [0.82, 9.55, 12.88], [2.09, 9.97, 9.23], [13.5, 9.12, 4.38], [3.22, 7.08, 7.56], [11.0, 5.7, 10.45], [6.08, 4.61, 6.37], [5.04, 2.37, 3.54], [5.48, 4.55, 0.34], [8.0, 6.4, 2.87], [10.92, 14.73, 7.13], [7.89, 12.46, 7.13], [7.9, 14.01, 13.26], [8.75, 8.78, 11.01]], "Te": [[10.74, 6.98, 14.33], [11.23, 0.39, 1.01], [4.26, 7.29, 11.55], [12.63, 2.34, 4.76], [14.31, 5.65, 6.66], [12.63, 2.74, 9.05], [0.33, 9.75, 6.26], [10.87, 3.05, 2.13], [1.48, 0.66, 3.95], [8.47, 10.16, 4.61], [6.19, 8.65, 5.16], [10.34, 12.54, 10.47], [3.16, 14.65, 9.71], [13.49, 4.97, 4.14], [4.35, 11.96, 0.64], [4.58, 13.1, 3.3], [10.53, 9.41, 12.81], [9.61, 8.47, 2.65], [6.72, 13.89, 8.9], [6.96, 11.07, 0.86], [8.16, 0.53, 4.37], [8.42, 3.18, 3.43], [4.75, 10.56, 6.62], [6.53, 1.62, 7.8], [2.61, 9.55, 2.42], [2.61, 13.07, 7.46], [0.62, 0.84, 14.17], [5.95, 7.34, 1.56], [2.39, 12.96, 11.69], [1.69, 7.42, 3.99], [4.68, 11.5, 12.17], [3.84, 0.21, 5.93], [6.99, 8.72, 14.24], [13.68, 4.71, 0.8], [14.27, 1.2, 1.89], [13.0, 1.49, 12.78], [10.83, 14.16, 4.65], [14.63, 11.14, 1.01], [10.83, 11.33, 2.32], [12.26, 12.06, 14.46], [14.77, 2.04, 10.69], [12.1, 4.18, 13.34], [0.24, 6.37, 10.24], [2.34, 11.63, 4.42], [13.72, 7.53, 0.8], [14.22, 1.72, 6.99], [6.93, 5.14, 10.05]]}}, "density": {"method": "The volume that VASP's r²SCAN+rVV10 gave after the learned potential's quench.", "known_error": "It was about 4% under the measured density in 32 chalcogenide glasses and films.", "g_per_cm3": 5.15}, "thermal_conductivity": {"method": "Calculated by the harmonic theory of Allen and Feldman, in r²SCAN+rVV10 without spin, by our plane-wave PAW DFT code. That relaxed the cell's atoms again at its volume, to 0.003 eV/Å, and found its force constants by perturbation theory, at 300 eV and Γ. They were interpolated to 4×4×4 wavevectors, with the long-ranged forces of the Born charges. A mode's diffusivity sums its couplings to the others by the heat flux, and we gave that sum's delta function a Gaussian's standard deviation of 0.31 meV, which is four spacings of the lower half of the modes. The modes have Bose–Einstein statistics, and the structure is frozen at every temperature. Anharmonicity, the long free paths of sound waves, any electrons' heat and a film's interfaces are left out.", "known_error": "It usually reads low, and it failed its check on changes. For about 35 chalcogenide glasses and films at room temperature, it gave a median of about 0.75 of the measured value, and 0.6 to 1.15 for eight in ten. Most bulk selenides read about 0.7, as did Ge₂Sb₂Te₅, the best-measured film, while one laboratory's films and two Te-rich glasses mostly read high. It followed the changes among bulk Ge–Ga–Se glasses, but among like tellurides it did worse than assuming none. Other temperatures are unchecked, and many such glasses soften or crystallise below 600 K.", "at_300_k_w_per_m_k": 0.139, "along_x_y_and_z_at_300_k_w_per_m_k": [0.134, 0.128, 0.156], "by_temperature_w_per_m_k": {"100 K": 0.13, "150 K": 0.135, "200 K": 0.138, "250 K": 0.139, "300 K": 0.139, "400 K": 0.14, "500 K": 0.14, "600 K": 0.141}}, "dielectric_response": {"method": "Perturbation theory in r²SCAN+rVV10 by our DFT code, on one shifted k-point, with the ions' part from the harmonic modes at Γ. One soft mode can dominate that part in a cell.", "known_error": "These weren't checked against measurements, and defect levels in a quenched cell's gap can inflate them. In 99 chalcogenide cells the electronic constant was a median 6% above that of a method in VASP, and the static one 9%. In this cell, the program warned that the k-points may be too few for this response.", "electronic_dielectric_constant": 13.4, "static_dielectric_constant": 26.7, "mean_born_charges_e": {"Ge": 2.54, "Se": -1.6, "Te": 0.13}}, "run_times": ["r²SCAN+rVV10 relaxation, perturbation theory with a field and Allen–Feldman sums in our DFT code (100 atoms): 2,618 s on 16 vCPUs (AMD EPYC)."]}